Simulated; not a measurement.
{"formula": "Ti8NiAg3", "space_group": "P4/mmm", "property": "relaxed structure and formation energy", "method": {"name": "r²SCAN", "program": "dft", "known_error": "On magnetic metals in our tests, it missed measured formation enthalpies by 0.08 eV per atom and volumes by 2% on average. Its competing phases and elements may have used any of our builds. Put on one zero, their energies agreed within 0.13 meV per atom in nine of ten, but about one magnetic run in fifty ended in another state."}, "notes": ["A learned potential took the relaxation's first steps, and DFT finished it. No distortion of lower symmetry was looked for, except any that an order of spins or orbitals brings, so the crystal may be unstable against one.", "The hull is built from a list of measured and predicted phases of these elements, in the same method. Most of those were relaxed by a learned potential and then loosely by DFT, which in a few left the potential's cell as it was.", "In our tests the cohesive energies of 22 transition metals missed by 0.4 eV per atom on average, and a compound carries its elements' errors in proportion.", "The states at the Fermi level are averaged over about 0.1 eV.", "A label such as Ti1 counts that element's sites, in the structure's order.", "The formation energy is relative to ω-Ti (lower in r²SCAN than its usual form), ferromagnetic fcc Ni and fcc Ag.", "Our list of phases has no other structure of this formula, so none was compared."], "caution": "Some of these results are doubtful; see the notes after them.", "values": {"formation_energy_eV_per_atom": -0.104, "energy_above_hull_meV_per_atom": 0, "cohesive_energy_eV_per_atom": 4.33, "band_gap_eV": 0.0, "states_at_fermi_level_per_eV_per_atom": 0.55, "unenhanced_sommerfeld_coefficient_mJ_per_K2_per_mol_of_atoms": 1.3, "density_g_per_cm3": 6.44, "volume_Å3_per_atom": 16.44, "magnetic_order": "antiferromagnetic", "kind_of_order_is_decided_in_this_method": false, "net_moment_μB_per_formula_unit": 0.0, "dimensions_of_bonding": 3, "is_polar": false, "nearest_neighbours_Å": {"Ti–Ni": 2.6, "Ti–Ti": 2.79, "Ti–Ag": 2.9}, "neighbours": {"Ti1, Ti2 and Ti4": "8 Ti at 2.79 to 2.95 Å and 4 Ag at 2.90 to 2.91 Å", "Ti3": "4 Ni at 2.60 Å and 9 Ti (4 at 2.79, 4 at 2.95 and 1 at 3.08 Å)", "Ni": "8 Ti at 2.60 Å and 4 Ni at 2.95 Å", "Ag1 and Ag2": "8 Ti at 2.90 to 2.91 Å and 4 Ag at 2.95 Å [cuboctahedron]"}, "lowest_mixture_of_other_formulas": [{"formula": "Ti2Ag", "space_group": "I4/mmm", "share_of_atoms": 0.5, "formation_energy_eV_per_atom": -0.043, "structure_is_from": "the Materials Project"}, {"formula": "Ti4NiAg", "space_group": "P4/mmm", "share_of_atoms": 0.5, "formation_energy_eV_per_atom": -0.164, "structure_is_from": "OQMD"}], "energy_above_that_mixture_meV_per_atom": 0}, "structure": {"cell": {"a": 2.954, "c": 22.61}, "sites": [["Ti", "2g", 0, 0, 0.15], ["Ti", "2g", 0, 0, 0.3286], ["Ti", "2h", 0.5, 0.5, 0.0682], ["Ti", "2h", 0.5, 0.5, 0.4104], ["Ni", "1a", 0, 0, 0], ["Ag", "1b", 0, 0, 0.5], ["Ag", "2h", 0.5, 0.5, 0.2391]], "relaxed_in": "r²SCAN", "before_relaxation": {"source": "a guess, made by putting other elements into another crystal's structure, and relaxing or resizing it with learned potentials", "space_group": "P4/mmm", "cell": {"a": 2.941, "c": 22.783}, "sites": [["Ti", "2g", 0, 0, 0.1505], ["Ti", "2g", 0, 0, 0.3294], ["Ti", "2h", 0.5, 0.5, 0.0687], ["Ti", "2h", 0.5, 0.5, 0.4107], ["Ni", "1a", 0, 0, 0], ["Ag", "1b", 0, 0, 0.5], ["Ag", "2h", 0.5, 0.5, 0.2403]]}}, "notes_on_the_results": {"notes": ["The relaxed crystal is itself among the listed phases, one built by analogy with a form of Ti₈NiCu₃.", "The magnetic order is undecided, since the lowest states are too close to rank with confidence. Only some starts reach its moments, and DFT often gives such a metal moments that the real one lacks, so this one's may not be real."]}, "run_times": {"relaxation_and_ground_state": ["The learned potential PET-OMat, first guess at the structure, which DFT may not use (12 atoms): 12 s on 4 vCPUs (AMD EPYC).", "r²SCAN single point, 9 runs (12 atoms): from 11 s (196 k-points, light settings) to 33 s (162 k-points, spin-polarised, light settings) on 4 vCPUs (AMD EPYC), summing to 3.0 min.", "r²SCAN single point, 7 runs (spin-polarised): from 20 s (24 atoms, 98 k-points, light settings) to 97 s (48 atoms, 72 k-points, light settings) on 16 vCPUs, summing to 4.6 min.", "r²SCAN relaxation (12 atoms, 196 k-points, 5 steps): 13 s on 16 vCPUs (AMD EPYC).", "r²SCAN single point with band energies (24 atoms, 288 k-points, bands at 71 k-points, spin-polarised): 78 s on 16 vCPUs (AMD EPYC).", "Together these used 1.8 vCPU-hours."]}}